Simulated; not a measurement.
{"formula": "La2CoSnO6", "space_group": "C2/m", "property": "band gap and magnetic moments under pressure", "method": {"name": "r²SCAN+U (U = 2.3 eV on Co), from cells of slightly less and more volume with the shape and atoms relaxed, at 0 K", "program": "dft", "known_error": "In our tests of r²SCAN on nine mostly stiff crystals without moments, the gap's dE/d ln V was on average 1.0 eV from the measured one and its dE/dP 7 meV per GPa, though a soft crystal's error per GPa can be many times that, and those tests say nothing of a magnet's slopes."}, "notes": ["The slopes leave out spin–orbit coupling, which can change them.", "The remaining notes are on the crystal's structure and ground state.", "In our tests on oxides, the gap in r²SCAN with a U missed measured ones by 0.5 eV on average, and was about as often too wide as too narrow.", "r²SCAN+U can choose the wrong magnetic order, or give one to a crystal that really has none."], "caution": "Some of these results are doubtful; see the notes after them.", "values": {"gap_slope_with_pressure_meV_per_GPa": null, "gap_slope_with_log_volume_eV": null, "least_direct_gap_slope_with_log_volume_eV": 1.54, "log_moment_slope_with_log_volume": 0.02, "hydrostatic_bulk_modulus_GPa": 147}, "structure": {"cell": {"a": 9.898, "b": 5.653, "c": 5.701, "beta": 124.74}, "sites": [["La", "4i", 0.2515, 0, 0.7672], ["Co", "2a", 0, 0, 0], ["Sn", "2d", 0, 0.5, 0.5], ["O", "4i", 0.2562, 0, 0.3584], ["O", "8j", 0.0586, 0.2506, 0.8058]], "relaxed_in": "r²SCAN+U (U = 2.3 eV on Co)", "starting_structure": "a calculated one from the Alexandria database"}, "ground_state": {"method": "r²SCAN+U", "program": "dft", "energy_above_hull_meV_per_atom": 13, "band_gap_eV": 3.34, "band_gap_with_spin_orbit_eV": 3.34, "magnetic_order": "antiferromagnetic"}, "notes_on_the_results": {"notes": ["With 2% less and more volume (steps of 0.02 in ln V), and the shape and atoms relaxed, in the same magnetic order, the pressure changes by +3.09 and −2.78 GPa, which is a bulk modulus of 147 GPa. Each 1% of volume changes a by 0.40%, b by 0.32% and c by 0.15%, and the angles too.", "The r²SCAN+U gap changes by −34 meV when squeezed and by +3 meV when stretched. Those make no single slope, as the bottom of the conduction bands moves to another k-point when squeezed. The squeezed side alone gives a dE/d ln V of 1.71 eV and the stretched side 0.16, and neither counts as a result.", "The least direct gap changes by −34 meV when squeezed and by +28 meV when stretched, so its dE/d ln V is 1.54 eV and its dE/dP is −10.5 meV per GPa.", "The integral of the spin density's size, which is 0.30 μB per atom, changes by −0.04% when squeezed and by +0.04% when stretched, so d ln m/d ln V is 0.02."]}, "run_times": {"this_property": ["r²SCAN+U relaxation in a fixed cell, 9 runs (20 atoms, 150 k-points, spin-polarised): from 44 s (2 steps) to 84 s (4 steps) on 16 vCPUs (AMD EPYC), summing to 9.3 min.", "r²SCAN+U single point with band energies, 3 runs (20 atoms, 150 k-points, spin-polarised): from 27 s (bands at 83 k-points) to 51 s (bands at 37 k-points) on 16 vCPUs (AMD EPYC), summing to 1.9 min.", "Together these used 3.0 vCPU-hours."]}}